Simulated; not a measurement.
{"formula": "La3Zn2Ge4", "space_group": "C2/m", "property": "electric field gradients and quadrupole couplings", "method": {"name": "r²SCAN", "program": "dft", "known_error": "In our tests on 74 crystals, 83 quadrupole couplings of various elements lay typically 10% from the measured ones, and within 25% four times in five, though small ones can be far off."}, "notes": ["The gradients are for atoms at rest. Vzz is the tensor's principal value of largest size. A coupling is the size of eQVzz/h, for the isotope's tabulated quadrupole moment Q (Stone, IAEA, INDC(NDS)-0833, 2021). A site's number counts its element's sites in the structure's order."], "caution": "Some of these results are doubtful; see the notes after them.", "values": {"sites": {"La1": {"Vzz_1e21_V_per_m2": 3.3, "asymmetry": 0.47, "Vzz_axis": "at 41° to its shortest bond (to Ge)", "isotope": "139La", "quadrupole_coupling_size_MHz": 16.4, "highest_NQR_line_MHz": 3.44}, "La2": {"Vzz_1e21_V_per_m2": 3.3, "asymmetry": 0.87, "Vzz_axis": "at 44° to its shortest bond (to Zn)", "isotope": "139La", "quadrupole_coupling_size_MHz": 16.4, "highest_NQR_line_MHz": 3.24}, "Zn": {"Vzz_1e21_V_per_m2": 1.55, "asymmetry": 0.63, "isotope": "67Zn", "quadrupole_coupling_size_MHz": 4.56, "highest_NQR_line_MHz": 1.28}, "Ge1": {"Vzz_1e21_V_per_m2": 7.66, "asymmetry": 0.55, "isotope": "73Ge", "quadrupole_coupling_size_MHz": 36.3, "highest_NQR_line_MHz": 5.9}, "Ge2": {"Vzz_1e21_V_per_m2": 9.74, "asymmetry": 0.9, "isotope": "73Ge", "quadrupole_coupling_size_MHz": 46.2, "highest_NQR_line_MHz": 7.17}}}, "structure": {"cell": {"a": 11.495, "b": 4.271, "c": 8.542, "beta": 98.54}, "sites": [["La", "2a", 0, 0, 0], ["La", "4i", 0.3354, 0, 0.3296], ["Zn", "4i", 0.3927, 0, 0.7222], ["Ge", "4i", 0.0629, 0, 0.3912], ["Ge", "4i", 0.2832, 0, 0.9436]], "relaxed_in": "r²SCAN", "starting_structure": "a calculated one from the Alexandria database"}, "ground_state": {"method": "r²SCAN", "program": "dft", "energy_above_hull_meV_per_atom": 0, "magnetic_order": "none"}, "notes_on_the_results": {"notes": ["At Zn, Ge1 and Ge2, a coarser mesh of k-points may change the gradient by up to a quarter, or by 0.04 × 10²¹ V/m² where it is small.", "Where the asymmetry is near 1, Vzz's sign and axis say little."]}, "run_times": {"this_property": ["r²SCAN single point with electric field gradients, 2 runs (9 atoms): 22 s (960 k-points) and 34 s (1,920 k-points) on 16 vCPUs (AMD EPYC)."]}}